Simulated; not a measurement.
{"formula": "Cu2CdSiSe3S", "space_group": "Cm", "property": "Raman spectrum", "method": {"name": "harmonic modes at Γ, from force constants, Born charges and Raman tensors by perturbation theory in r²SCAN, with Placzek's formula for a powder's areas at 532 nm and 300 K, off resonance", "program": "The DFT code, with our own scripts for the modes, their symmetries and their areas", "known_error": "In our tests on 40 insulators, half of 110 measured Raman lines were met within 1.4%, and nine in ten within 7%; the line of largest area was the one that is measured strongest in 8 of 10 crystals (whose spectra we took from memory), and no efficiency was set against a measured one."}, "notes": ["Strongest means of largest area. Widths aren't calculated, and a narrow line may stand taller.", "Only a few kinds of bond are examined in naming a mode's motion, so it may also stretch others.", "The remaining notes are on the crystal's structure and ground state.", "r²SCAN puts Cu's and Ag's filled d levels too high, so such a compound's gap is typically 0.6 to 1.1 eV too narrow, and can close."], "caution": "Some of these results are doubtful; see the notes after them.", "structure": {"cell": {"a": 7.996, "b": 8.022, "c": 6.658, "beta": 126.3}, "sites": [["Cu", "4b", 0, 0.2357, 0], ["Cd", "2a", 0.4883, 0, 0.4791], ["Si", "2a", 0.9994, 0, 0.4806], ["Se", "2a", 0.6423, 0, 0.2172], ["Se", "4b", 0.1274, 0.2235, 0.7484], ["S", "2a", 0.0897, 0, 0.2321]], "relaxed_in": "r²SCAN", "starting_structure": "a calculated one from the Open Quantum Materials Database"}, "values": {"lines_allowed_by_symmetry": 21, "strongest_line_cm-1": 263, "strongest_line_percent_of_area": 35, "strongest_line_efficiency_1e-9_per_cm_per_sr": 4500, "total_efficiency_1e-9_per_cm_per_sr": 13000, "lines": [{"frequency_cm-1": 50, "symmetry": "A″", "area_percent_of_strongest": null, "kinetic_energy_and_motion": "Cd 35%, Cu 33%, Se 28%"}, {"frequency_cm-1": 50, "symmetry": "A′", "area_percent_of_strongest": "<1", "kinetic_energy_and_motion": "Cd 44%, Cu 26%, Se 25%"}, {"frequency_cm-1": 69, "symmetry": "A″", "area_percent_of_strongest": 5, "kinetic_energy_and_motion": "Cu 81%"}, {"frequency_cm-1": 78, "symmetry": "A′", "area_percent_of_strongest": 4, "kinetic_energy_and_motion": "Cd 64%, Se 19%"}, {"frequency_cm-1": 102, "symmetry": "A″", "area_percent_of_strongest": 3, "kinetic_energy_and_motion": "Cu 66%, Se 27%"}, {"frequency_cm-1": 105, "symmetry": "A′", "area_percent_of_strongest": "<1", "kinetic_energy_and_motion": "Cu 71%"}, {"frequency_cm-1": 137, "symmetry": "A′", "area_percent_of_strongest": 2, "kinetic_energy_and_motion": "Cu 65%, Se 30%"}, {"frequency_cm-1": 150, "symmetry": "A″", "area_percent_of_strongest": 1, "kinetic_energy_and_motion": "Cu 37%, Se 34%, Cd 25%"}, {"frequency_cm-1": 158, "symmetry": "A′", "area_percent_of_strongest": 3, "kinetic_energy_and_motion": "Se 35%, Cu 34%, Cd 24%"}, {"frequency_cm-1": 177, "symmetry": "A″", "area_percent_of_strongest": 8, "kinetic_energy_and_motion": "Se 85%"}, {"frequency_cm-1": 181, "symmetry": "A′", "area_percent_of_strongest": 33, "kinetic_energy_and_motion": "Se 81%"}, {"frequency_cm-1": 186, "symmetry": "A″", "area_percent_of_strongest": 5, "kinetic_energy_and_motion": "Se 70%, Cd 15%"}, {"frequency_cm-1": 191, "symmetry": "A′", "area_percent_of_strongest": 40, "kinetic_energy_and_motion": "Se 69%, Cu 22%"}, {"frequency_cm-1": 192, "symmetry": "A″", "area_percent_of_strongest": 29, "kinetic_energy_and_motion": "Se 77%, Cu 22%"}, {"frequency_cm-1": 202, "symmetry": "A′", "area_percent_of_strongest": 15, "kinetic_energy_and_motion": "Se 79%"}, {"frequency_cm-1": 263, "symmetry": "A′", "area_percent_of_strongest": 100, "kinetic_energy_and_motion": "S 40%, Se 38%, Si 20%"}, {"frequency_cm-1": 268, "symmetry": "A′", "area_percent_of_strongest": 11, "kinetic_energy_and_motion": "S 86%"}, {"frequency_cm-1": 284, "symmetry": "A″", "area_percent_of_strongest": 26, "kinetic_energy_and_motion": "S 84%; stretches Cu–S"}, {"frequency_cm-1": 383, "symmetry": "A″", "area_percent_of_strongest": "<1", "kinetic_energy_and_motion": "Si 83%, Se 16%"}, {"frequency_cm-1": 398, "symmetry": "A′", "area_percent_of_strongest": 1, "kinetic_energy_and_motion": "Si 82%"}, {"frequency_cm-1": 461, "symmetry": "A′", "area_percent_of_strongest": 3, "kinetic_energy_and_motion": "Si 62%, S 37%; stretches Si–S"}], "optical_modes_by_where_symmetry_allows_them": {"Raman and infrared": "12A′ + 9A″"}, "mean_electronic_permittivity": 7.99}, "ground_state": {"method": "r²SCAN", "program": "dft", "energy_above_hull_meV_per_atom": 7, "magnetic_order": "none"}, "notes_on_the_results": {"notes": ["Its lines under 50 cm⁻¹ aren't counted among the strongest, in the shares or in the efficiencies. They lie close to the laser's own line, and their areas go nearly as the inverse square of an unsure frequency. As calculated, and in percent of the strongest line above 50 cm⁻¹, the area is under 1 at 50 cm⁻¹.", "In the vibration at 263 cm⁻¹, with the largest move of an atom taken as 0.1 Å, the first-order changes of length include +0.03 Å for Si–S (2.16 Å long), −0.05 Å for Cu–S (2.27 Å long), +0.06 to +0.07 Å for Si–Se (2.30 Å long), −0.02 to 0.00 Å for Cu–Se (2.42 to 2.44 Å long), −0.04 Å for Cd–S (2.58 Å long) and −0.02 to 0.00 Å for Cd–Se (2.65 to 2.66 Å long).", "For the three strongest lines above 50 cm⁻¹, the sites with at least 15% of the kinetic energy are: S (40%), Se2 (23%) and Si (20%) in the A′ line at 263 cm⁻¹; Se2 (52%), Cu (22%) and Se1 (17%) in the A′ line at 191 cm⁻¹; Se1 (43%) and Se2 (38%) in the A′ line at 181 cm⁻¹. An element's sites are numbered in the structure's order.", "With a least direct gap of only 0.92 eV in r²SCAN, the Raman strengths are rough, and in our test a gap of 1.2 eV gave ZnO the wrong strongest line. They grow fast as a gap narrows, so any error in the gap shows in them, and a laser of 2.33 eV that is near the real gap, or above it, gives other strengths, by resonance.", "Polar modes are given at their transverse frequencies, with only the Raman area that is scattered within about 15 cm⁻¹ of those. Their longitudinal and oblique waves scatter at other frequencies, up to 481 cm⁻¹, and are left out of the lines, the total and the shares.", "A separate calculation of its harmonic spectrum, by frozen waves, found no imaginary mode at its own wavevectors."]}, "run_times": {"this_property": ["r²SCAN DFPT Γ-point phonons, permittivity and Born charges with their ground state (8 atoms, 128 k-points, 432-point k-mesh for the density and further k-points of its own for the field's response): 2.2 min on 16 vCPUs (AMD EPYC).", "r²SCAN DFPT Raman tensors and χ⁽²⁾ with their ground state (8 atoms, 4×4×4 k-mesh, 1,440-point k-mesh for the density and further k-points of its own for the field's response): 38 min on 16 vCPUs (AMD EPYC).", "Together these used 11 vCPU-hours."]}}